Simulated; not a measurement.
{"formula": "SrLaGa3O7", "space_group": "Cmm2", "property": "large polarons", "method": {"name": "r²SCAN, by Fröhlich's model and Feynman's solution of it, from the band masses, the Born charges and the vibrations at Γ", "program": "dft", "known_error": "In our tests on six simple semiconductors and halides, the electrons' coupling lay within 20% of the value that follows from measurements in five (listed by Devreese, arXiv:cond-mat/0004497) and was half of it in CuCl (whose measured phonon we took from memory), and holes, edges of d or f bands and compounds of Pb, Bi or Po weren't tested."}, "notes": ["Masses are in electron masses, at the polar phonons' energy from each band edge, and α is the Fröhlich coupling. The model leaves out short-range forces, which can trap a carrier whatever its α.", "Here k is in the reciprocal vectors of the cell that is given.", "The remaining notes are on the crystal's structure and ground state.", "The gap in r²SCAN is typically 20 to 30% too narrow, by our tests."], "structure": {"cell": {"a": 11.395, "b": 11.372, "c": 5.336}, "sites": [["Sr", "4e", 0, 0.1616, 0], ["La", "4d", 0.3364, 0, 0.0173], ["Ga", "4c", 0.25, 0.25, 0.51], ["Ga", "4d", 0.144, 0, 0.4751], ["Ga", "4e", 0, 0.3565, 0.5426], ["O", "2a", 0, 0, 0.3273], ["O", "2b", 0, 0.5, 0.7067], ["O", "4d", 0.1485, 0, 0.8119], ["O", "4e", 0, 0.3683, 0.205], ["O", "8f", 0.1264, 0.2918, 0.7114], ["O", "8f", 0.2158, 0.1241, 0.305]], "relaxed_in": "r²SCAN", "starting_structure": "a calculated one from the Alexandria database"}, "values": {"electron_frohlich_coupling": 2.19, "electron_polaron_binding_meV": 120, "electron_polaron_mass_m_e": 0.63, "hole_frohlich_coupling": 5.03, "hole_polaron_binding_meV": 287, "hole_polaron_mass_m_e": null, "mean_longitudinal_polar_phonon_meV": 53}, "ground_state": {"method": "r²SCAN", "program": "dft", "energy_above_hull_meV_per_atom": 0, "magnetic_order": "none"}, "notes_on_the_results": {"notes": ["ε∞ is 3.42 and ε₀ is 12.1, and 1/ε∞ − 1/ε₀, as a mean over directions, is 0.209. The longitudinal polar modes that screen most lie between 22 and 91 meV. One mean stands for them only roughly.", "Electrons, at Γ: the conductivity mass is 0.41, and α uses ⟨√m⟩² = 0.40. Summed over the polar modes, α is 2.19, and with a mean phonon of 53 meV the length √(ħ/2mω) is 13.4 Å. The polaron is bound by 120 meV, and its mass is 0.63.", "Holes, at Γ: the conductivity mass is 2.2, and α uses ⟨√m⟩² = 2.1. Summed over the polar modes, α is 5.03, and with a mean phonon of 53 meV the length √(ħ/2mω) is 5.8 Å. The polaron is bound by 287 meV, and its mass is 13. With the band's anisotropy, the coupling adds to the polaron's mass, to first order, as α = 6.75 would in a round band. By direction and band, the masses run from about 0.56 to 4.8 or more, so one mass stands for them only roughly. The polaron's mass counts as no value, since at so strong a coupling it rises steeply with any error in α, and the carrier may trap itself. Another valley at a point near k = (0, 0.72, 0.5), 0.15 eV further from the gap, is left out.", "Each band within 0.12 eV of an edge is calculated out to 0.4 Å⁻¹ from it, and interpolated smoothly between the calculated directions. The conductivity mass is from the carriers' mean squared speed in those bands, by Boltzmann's weights. Their kT is set to two fifths of the phonons' energy, so that a parabolic band's current would be carried at that energy.", "For the coupling and the range of masses, a band is taken as a parabola in each direction, which understates α and the polaron's mass where it flattens further out. Where it doesn't reach the phonons' energy, the parabola is fitted where it comes nearest to that, and is rough. In the coupling, a split-off band counts by its Boltzmann factor at 300 K, or is left out if it's over 0.04 eV away and flat in some direction. A polaron's mass is the conductivity mass times the factor that Feynman's whole solution gives for the ellipsoid that best fits its band."]}, "run_times": {"this_property": ["r²SCAN DFPT Γ-point phonons, permittivity and Born charges with their ground state (24 atoms, 24 k-points, further k-points of its own for the field's response): 74 s on 16 vCPUs (AMD EPYC).", "r²SCAN single point with band energies (24 atoms, 24 k-points, bands at 56 k-points): 15 s on 16 vCPUs (AMD EPYC).", "r²SCAN single point with band energies, 3 runs (24 atoms, 24 k-points, bands at 8 k-points): 30 to 34 s each on 4 vCPUs (Intel Xeon), summing to 94 s.", "Together these used 30 vCPU-minutes."]}}